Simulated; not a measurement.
{"series": "Ions by the loss of NEtMe from MH2(NEtMe), in the gas", "what_changes": "the central atom, M", "about": "These values are gathered from the members' own records, and the series may have further members that aren't given here. A pair of members is compared in the methods that have both. The methods disagree on it if two put it in opposite orders, each by more than any stated margin, and it's otherwise too close to tell if one is within that margin. Signs are counted likewise. A percentage is null where the mean size is within the margin. Agreement between methods doesn't show that they're right.", "quantities": [{"quantity": "the threshold at 0 K of dissociative attachment, with the electron on what is lost, in eV", "methods_and_checks": ["A threshold is the least energy that an electron has to bring for the parts at rest, with no barrier or resonance calculated, and a negative one means that the step gives out energy. Single points in PySCF, in a triple-zeta basis with diffuse functions (quadruple zeta for CCSD(T)), on ωB97X-D3(BJ) structures, with a shared spin–orbit shift and, unless the value is vertical, zero-point energy. A member may never have been made. Each ion has the lowest form that any start reached. Other isomers weren't searched for, and may lie lower. Thresholds of attachment aren't checked against measurements."], "members": [{"member": "e⁻ + BH2(NEtMe) → BH2 + NEtMe⁻", "ωB97M-V": 5.08, "PBE0-D3(BJ)": 4.98, "r²SCAN-D4": 4.77, "B2GP-PLYP-D3(BJ)": 4.98, "CCSD(T)": 5.01}, {"member": "e⁻ + AlH2(NEtMe) → AlH2 + NEtMe⁻", "ωB97M-V": 3.51, "PBE0-D3(BJ)": 3.31, "r²SCAN-D4": 3.23, "B2GP-PLYP-D3(BJ)": 3.47, "CCSD(T)": 3.47}, {"member": "e⁻ + GaH2(NEtMe) → GaH2 + NEtMe⁻", "ωB97M-V": 2.8, "PBE0-D3(BJ)": 2.76, "r²SCAN-D4": 2.68, "B2GP-PLYP-D3(BJ)": 2.92, "CCSD(T)": 2.92}, {"member": "e⁻ + InH2(NEtMe) → InH2 + NEtMe⁻", "ωB97M-V": 2.1, "PBE0-D3(BJ)": 2.04, "r²SCAN-D4": 1.93, "B2GP-PLYP-D3(BJ)": 2.18, "CCSD(T)": 2.17}, {"member": "e⁻ + SiH2(NEtMe) → SiH2 + NEtMe⁻", "ωB97M-V": 2.25, "PBE0-D3(BJ)": 2.54, "r²SCAN-D4": 2.56, "B2GP-PLYP-D3(BJ)": 2.45, "CCSD(T)": 2.32}, {"member": "e⁻ + PH2(NEtMe) → PH2 + NEtMe⁻", "ωB97M-V": 2.23, "PBE0-D3(BJ)": 2.15, "r²SCAN-D4": 1.94, "B2GP-PLYP-D3(BJ)": 2.16, "CCSD(T)": 2.15}, {"member": "e⁻ + AsH2(NEtMe) → AsH2 + NEtMe⁻", "ωB97M-V": 1.64, "PBE0-D3(BJ)": 1.64, "r²SCAN-D4": 1.48, "B2GP-PLYP-D3(BJ)": 1.67, "CCSD(T)": 1.64}, {"member": "e⁻ + SbH2(NEtMe) → SbH2 + NEtMe⁻", "ωB97M-V": 1.41, "PBE0-D3(BJ)": 1.41, "r²SCAN-D4": 1.26, "B2GP-PLYP-D3(BJ)": 1.46, "CCSD(T)": 1.43}], "agreement": {"margin": 0.05, "all methods": {"on_each_member's_sign": {"agree": 8, "disagree": 0}, "on_each_pair's_order": {"agree": 26, "disagree": 0, "too_close_to_tell": 2}}, "PBE0-D3(BJ) against ωB97M-V": {"on_each_member's_sign": {"agree": 8, "disagree": 0}, "on_each_pair's_order": {"agree": 27, "disagree": 0, "too_close_to_tell": 1}, "mean_difference": -0.0237, "mean_absolute_difference_as_percent_of_the_mean_size": 3.7, "mean_absolute_difference_in_changes_between_members_as_percent_of_their_mean_size": 11.3}, "r²SCAN-D4 against ωB97M-V": {"on_each_member's_sign": {"agree": 8, "disagree": 0}, "on_each_pair's_order": {"agree": 26, "disagree": 0, "too_close_to_tell": 2}, "mean_difference": -0.146, "mean_absolute_difference_as_percent_of_the_mean_size": 8.5, "mean_absolute_difference_in_changes_between_members_as_percent_of_their_mean_size": 15.0}, "B2GP-PLYP-D3(BJ) against ωB97M-V": {"on_each_member's_sign": {"agree": 8, "disagree": 0}, "on_each_pair's_order": {"agree": 26, "disagree": 0, "too_close_to_tell": 2}, "mean_difference": 0.0338, "mean_absolute_difference_as_percent_of_the_mean_size": 3.3, "mean_absolute_difference_in_changes_between_members_as_percent_of_their_mean_size": 9.2}, "CCSD(T) against ωB97M-V": {"on_each_member's_sign": {"agree": 8, "disagree": 0}, "on_each_pair's_order": {"agree": 26, "disagree": 0, "too_close_to_tell": 2}, "mean_difference": 0.0112, "mean_absolute_difference_as_percent_of_the_mean_size": 2.2, "mean_absolute_difference_in_changes_between_members_as_percent_of_their_mean_size": 6.6}}}, {"quantity": "the threshold at 0 K of dissociative ionisation, in eV", "methods_and_checks": ["A threshold is the least energy that an electron has to bring for the parts at rest, with no barrier or resonance calculated, and a negative one means that the step gives out energy. Single points in PySCF, in a triple-zeta basis with diffuse functions (quadruple zeta for CCSD(T)), on ωB97X-D3(BJ) structures, with a shared spin–orbit shift and, unless the value is vertical, zero-point energy. A member may never have been made. Each ion has the lowest form that any start reached. Other isomers weren't searched for, and may lie lower. The check that follows covers only the members that are marked as within it. On 16 measured thresholds of dissociative ionisation (of halomethanes, three hydrides and three carbonyls), ωB97M-V is off by a mean of 0.25 eV (2.1%), which passes the limit of 3% that was set beforehand, as do its trends."], "members": [{"member": "e⁻ + BH2(NEtMe) → BH2⁺ + NEtMe + 2 e⁻", "ωB97M-V": 13.81, "PBE0-D3(BJ)": 13.9, "r²SCAN-D4": 13.82, "B2GP-PLYP-D3(BJ)": 13.76, "CCSD(T)": 13.85}, {"member": "e⁻ + AlH2(NEtMe) → AlH2⁺ + NEtMe + 2 e⁻", "ωB97M-V": 11.04, "PBE0-D3(BJ)": 11.02, "r²SCAN-D4": 11.01, "B2GP-PLYP-D3(BJ)": 11.1, "CCSD(T)": 11.2}, {"member": "e⁻ + GaH2(NEtMe) → GaH2⁺ + NEtMe + 2 e⁻", "ωB97M-V": 10.32, "PBE0-D3(BJ)": 10.3, "r²SCAN-D4": 10.35, "B2GP-PLYP-D3(BJ)": 10.44, "CCSD(T)": 10.55}, {"member": "e⁻ + InH2(NEtMe) → InH2⁺ + NEtMe + 2 e⁻", "ωB97M-V": 9.32, "PBE0-D3(BJ)": 9.24, "r²SCAN-D4": 9.24, "B2GP-PLYP-D3(BJ)": 9.39, "CCSD(T)": 9.47}, {"member": "e⁻ + SiH2(NEtMe) → SiH2⁺ + NEtMe + 2 e⁻", "ωB97M-V": 11.86, "PBE0-D3(BJ)": 11.97, "r²SCAN-D4": 11.93, "B2GP-PLYP-D3(BJ)": 11.92, "CCSD(T)": 12.05}, {"member": "e⁻ + PH2(NEtMe) → PH2⁺ + NEtMe + 2 e⁻", "ωB97M-V": 12.48, "PBE0-D3(BJ)": 12.63, "r²SCAN-D4": 12.6, "B2GP-PLYP-D3(BJ)": 12.52, "CCSD(T)": 12.57}, {"member": "e⁻ + AsH2(NEtMe) → AsH2⁺ + NEtMe + 2 e⁻", "ωB97M-V": 11.51, "PBE0-D3(BJ)": 11.63, "r²SCAN-D4": 11.65, "B2GP-PLYP-D3(BJ)": 11.59, "CCSD(T)": 11.61}, {"member": "e⁻ + SbH2(NEtMe) → SbH2⁺ + NEtMe + 2 e⁻", "ωB97M-V": 10.61, "PBE0-D3(BJ)": 10.64, "r²SCAN-D4": 10.64, "B2GP-PLYP-D3(BJ)": 10.64, "CCSD(T)": 10.65}], "agreement": {"margin": 0.05, "all methods": {"on_each_member's_sign": {"agree": 8, "disagree": 0}, "on_each_pair's_order": {"agree": 28, "disagree": 0}}, "PBE0-D3(BJ) against ωB97M-V": {"on_each_member's_sign": {"agree": 8, "disagree": 0}, "on_each_pair's_order": {"agree": 28, "disagree": 0}, "mean_difference": 0.0475, "mean_absolute_difference_as_percent_of_the_mean_size": 0.7, "mean_absolute_difference_in_changes_between_members_as_percent_of_their_mean_size": 5.9}, "r²SCAN-D4 against ωB97M-V": {"on_each_member's_sign": {"agree": 8, "disagree": 0}, "on_each_pair's_order": {"agree": 28, "disagree": 0}, "mean_difference": 0.0363, "mean_absolute_difference_as_percent_of_the_mean_size": 0.6, "mean_absolute_difference_in_changes_between_members_as_percent_of_their_mean_size": 5.3}, "B2GP-PLYP-D3(BJ) against ωB97M-V": {"on_each_member's_sign": {"agree": 8, "disagree": 0}, "on_each_pair's_order": {"agree": 28, "disagree": 0}, "mean_difference": 0.0513, "mean_absolute_difference_as_percent_of_the_mean_size": 0.6, "mean_absolute_difference_in_changes_between_members_as_percent_of_their_mean_size": 3.3}, "CCSD(T) against ωB97M-V": {"on_each_member's_sign": {"agree": 8, "disagree": 0}, "on_each_pair's_order": {"agree": 28, "disagree": 0}, "mean_difference": 0.125, "mean_absolute_difference_as_percent_of_the_mean_size": 1.1, "mean_absolute_difference_in_changes_between_members_as_percent_of_their_mean_size": 5.0}}}, {"quantity": "the threshold at 0 K of dissociative attachment, with the electron on what remains, in eV", "methods_and_checks": ["A threshold is the least energy that an electron has to bring for the parts at rest, with no barrier or resonance calculated, and a negative one means that the step gives out energy. Single points in PySCF, in a triple-zeta basis with diffuse functions (quadruple zeta for CCSD(T)), on ωB97X-D3(BJ) structures, with a shared spin–orbit shift and, unless the value is vertical, zero-point energy. A member may never have been made. Each ion has the lowest form that any start reached. Other isomers weren't searched for, and may lie lower. Thresholds of attachment aren't checked against measurements."], "members": [{"member": "e⁻ + BH2(NEtMe) → BH2⁻ + NEtMe", "note": "The singlet of BH2⁻ lies too close to its triplet to be sure of its spin.", "ωB97M-V": 5.38, "PBE0-D3(BJ)": 5.07, "r²SCAN-D4": 4.79, "B2GP-PLYP-D3(BJ)": 5.41, "CCSD(T)": 5.38}, {"member": "e⁻ + AlH2(NEtMe) → AlH2⁻ + NEtMe", "ωB97M-V": 2.96, "PBE0-D3(BJ)": 2.81, "r²SCAN-D4": 2.8, "B2GP-PLYP-D3(BJ)": 3.11, "CCSD(T)": 2.99}, {"member": "e⁻ + GaH2(NEtMe) → GaH2⁻ + NEtMe", "ωB97M-V": 2.18, "PBE0-D3(BJ)": 2.14, "r²SCAN-D4": 2.08, "B2GP-PLYP-D3(BJ)": 2.41, "CCSD(T)": 2.35}, {"member": "e⁻ + InH2(NEtMe) → InH2⁻ + NEtMe", "ωB97M-V": 1.31, "PBE0-D3(BJ)": 1.21, "r²SCAN-D4": 1.13, "B2GP-PLYP-D3(BJ)": 1.43, "CCSD(T)": 1.38}, {"member": "e⁻ + SiH2(NEtMe) → SiH2⁻ + NEtMe", "ωB97M-V": 1.84, "PBE0-D3(BJ)": 1.8, "r²SCAN-D4": 1.69, "B2GP-PLYP-D3(BJ)": 2.0, "CCSD(T)": 1.88}, {"member": "e⁻ + PH2(NEtMe) → PH2⁻ + NEtMe", "ωB97M-V": 1.57, "PBE0-D3(BJ)": 1.5, "r²SCAN-D4": 1.32, "B2GP-PLYP-D3(BJ)": 1.62, "CCSD(T)": 1.56}, {"member": "e⁻ + AsH2(NEtMe) → AsH2⁻ + NEtMe", "ωB97M-V": 1.01, "PBE0-D3(BJ)": 0.97, "r²SCAN-D4": 0.82, "B2GP-PLYP-D3(BJ)": 1.11, "CCSD(T)": 1.04}, {"member": "e⁻ + SbH2(NEtMe) → SbH2⁻ + NEtMe", "ωB97M-V": 0.66, "PBE0-D3(BJ)": 0.61, "r²SCAN-D4": 0.49, "B2GP-PLYP-D3(BJ)": 0.78, "CCSD(T)": 0.72}], "agreement": {"margin": 0.05, "all methods": {"on_each_member's_sign": {"agree": 8, "disagree": 0}, "on_each_pair's_order": {"agree": 28, "disagree": 0}}, "PBE0-D3(BJ) against ωB97M-V": {"on_each_member's_sign": {"agree": 8, "disagree": 0}, "on_each_pair's_order": {"agree": 28, "disagree": 0}, "mean_difference": -0.1, "mean_absolute_difference_as_percent_of_the_mean_size": 4.7, "mean_absolute_difference_in_changes_between_members_as_percent_of_their_mean_size": 5.8}, "r²SCAN-D4 against ωB97M-V": {"on_each_member's_sign": {"agree": 8, "disagree": 0}, "on_each_pair's_order": {"agree": 28, "disagree": 0}, "mean_difference": -0.224, "mean_absolute_difference_as_percent_of_the_mean_size": 10.6, "mean_absolute_difference_in_changes_between_members_as_percent_of_their_mean_size": 8.8}, "B2GP-PLYP-D3(BJ) against ωB97M-V": {"on_each_member's_sign": {"agree": 8, "disagree": 0}, "on_each_pair's_order": {"agree": 28, "disagree": 0}, "mean_difference": 0.12, "mean_absolute_difference_as_percent_of_the_mean_size": 5.7, "mean_absolute_difference_in_changes_between_members_as_percent_of_their_mean_size": 4.6}, "CCSD(T) against ωB97M-V": {"on_each_member's_sign": {"agree": 8, "disagree": 0}, "on_each_pair's_order": {"agree": 28, "disagree": 0}, "mean_difference": 0.0487, "mean_absolute_difference_as_percent_of_the_mean_size": 2.4, "mean_absolute_difference_in_changes_between_members_as_percent_of_their_mean_size": 3.7}}}]}